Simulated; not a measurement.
{"formula": "CaIn6Bi", "space_group": "Cmmm", "property": "plasma frequency and Fermi velocity", "method": {"name": "r²SCAN", "program": "The DFT code and BoltzTraP2 26.3.1", "known_error": "In our tests on 28 metals, its plasma frequencies missed the measured ones by 13% in the median and were mostly too high, most of all in the magnets Fe and FeSn, at 1.7 and 2.6 times the measured."}, "notes": ["BoltzTraP2 interpolated the bands from 7969 irreducible k-points. The sums over the Fermi surface are at 300 K, without spin–orbit coupling. The plasma frequency is Drude's, unscreened. All electrons are taken to have one mean free path λ, which isn't calculated. Correlations that make electrons heavier are left out."], "values": {"plasma_frequency_eV": 5.97, "rms_fermi_velocity_1e5_m_per_s": 8.9, "resistivity_times_mean_free_path_1e-16_ohm_m2": 13.0, "lowest_plasma_frequency_eV": 5.76, "highest_plasma_frequency_eV": 6.17, "resistivity_times_mean_free_path_along_best_axis_1e-16_ohm_m2": 12.5, "resistivity_times_mean_free_path_along_worst_axis_1e-16_ohm_m2": 14.1}, "structure": {"cell": {"a": 6.962, "b": 11.237, "c": 5.634}, "sites": [["Ca", "2a", 0, 0, 0], ["In", "4e", 0.25, 0.25, 0], ["In", "4h", 0.2844, 0, 0.5], ["In", "4j", 0, 0.2189, 0.5], ["Bi", "2b", 0.5, 0, 0]], "relaxed_in": "r²SCAN", "starting_structure": "a calculated one from the Alexandria database"}, "ground_state": {"method": "r²SCAN", "program": "dft", "energy_above_hull_meV_per_atom": 108, "magnetic_order": "none"}, "notes_on_the_results": {"notes": ["The plasma frequency is 6.17 eV along a, 5.98 along c and 5.76 along b, with a root mean square of 5.97. On their own k-mesh, these sums have 0.47 states per eV and atom at the Fermi level.", "The resistivity times λ is 12.5 × 10⁻¹⁶ Ω m² along c, 12.6 along a and 14.1 along b, with a harmonic mean of 13.0."]}, "run_times": {"this_property": ["r²SCAN single point with band energies (8 atoms, 192 k-points, bands at 72 k-points): 34 s on 4 vCPUs (Intel Xeon).", "r²SCAN single point with band energies, 13 runs (8 atoms, 192 k-points): from 7 s (bands at 173 k-points) to 40 s (bands at 2,656 k-points) on 16 vCPUs, summing to 4.6 min.", "BoltzTraP2, band interpolation and Boltzmann transport, 5 runs (8 atoms, 6 bands): from 12 s (72 irreducible k-points) to 75 s (2,784 irreducible k-points) on 4 vCPUs (AMD EPYC), summing to 2.4 min.", "BoltzTraP2, band interpolation and Boltzmann transport (8 atoms, 6 bands, 7,969 irreducible k-points): 3.8 min on 32 vCPUs (AMD EPYC).", "Together these used 3.4 vCPU-hours."]}}